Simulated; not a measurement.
{"material": "amorphous SiO₂/largely crystalline HfO₂ with an oxide layer of 50% Al and 50% W", "family": "dipole layers between amorphous silica and largely crystalline hafnia", "design": {"dopant": "Al", "codopant": "W", "share": 50}, "added_cations_1e14_per_cm2": {"Al": 3.63, "W": 3.63}, "method": "Learned potentials made this structure. NEP89 quenched the two films, and PET-MAD relaxed them, and then, with every mass set to 25 u, melted the middle of the stack at 5000 K, held it at 3200 K for 4.5 ps, cooled it to 1400 K in 9 ps and then to 100 K, and relaxed it. r²SCAN at 500 eV (PAW, Γ point, dipole correction) then relaxed it for up to 12 steps, towards 0.12 eV/Å. Atoms tagged 0 stayed where the potentials put them, and those tagged 2 moved as one body. The undoped stacks' and crystalline oxides' values were calculated beforehand in the DFT code, with the same PAW files. A threshold shift is the vacuum step of a blank, which is the same stack with a layer of HfO₂, less this stack's.", "check_against_measurements": "This method missed its check: for six elements, differences between mean shifts were 0.32 V off, where 0.25 was allowed and predicting no change gives 0.44. That supports a large change's direction, and not its size. The other quantities are unchecked. Measured with Al alone, in other stacks: +40 mV for each 10¹⁴/cm² (Suarez-Segovia et al., IEEE Electron Device Letters), and +0.12 V for 0.56 nm of its oxide (Zheng et al., IEEE Transactions on Electron Devices, 2022). No measured shift was compared for W.", "limits": "There is no silicon channel, gate metal or fixed charge, and the layer was put at the interface by hand. The potentials have no explicit long-range electrostatics. PET-MAD's energies favour large dipoles more than r²SCAN's do, so it probably exaggerates differences between layers. The slab's free faces can set its gap. The melt's height is fixed by an assumed volume for each oxide, which the added thickness mostly repeats.", "note": "This is one small glass. Its step scatters from glass to glass by 0.6 to 1.2 V, depending on the layer, so only the mean of many is a prediction. A state's shares are as the DFT code divides it among the atoms, and another division would give other shares.", "zero_of_the_shifts": "The blank only adds HfO₂ to HfO₂, which should shift nothing, yet its vacuum step lies 0.26 ± 0.05 V from that of the stack with no layer, for an unknown cause. So the zero of these shifts is unsure by about that much, and those from the blank were mostly more negative than the measured ones.", "threshold_shift_of_all_cells_V": {"mean": 0.095, "standard_error": 0.073, "cells": 124, "mean_from_the_stack_with_no_layer": 0.362}, "r2SCAN": {"vacuum_step_hafnia_less_silica_eV": -1.053, "slab_gap_eV": 2.404, "highest_filled_state_shares": {"O": 0.95, "Si": 0.0, "Hf": 0.05, "Al": 0.0, "W": 0.0}, "lowest_empty_state_shares": {"O": 0.41, "Si": 0.02, "Hf": 0.01, "Al": 0.0, "W": 0.57}, "threshold_shift_V": 0.085, "largest_force_left_eV_per_angstrom": 0.089, "dopants": {"Al": {"effective_coordination_number": 3.91, "oxygen_bond_angstrom": 1.768, "share_of_its_oxygens_on_Si": 0.31, "share_of_its_oxygens_on_Hf": 0.5}, "W": {"effective_coordination_number": 4.84, "oxygen_bond_angstrom": 1.867, "share_of_its_oxygens_on_Si": 0.14, "share_of_its_oxygens_on_Hf": 0.64}}, "Si_O_Si_bridges": 44, "oxygens_on_one_Si": 8, "O_O_bonds": 0}, "structure_from_the_learned_potentials": {"cell_angstrom": [10.5, 10.5, 30.0], "elements": "O O O Si O O Si O O Si Si Si O O Si Si O Si O Si O Si Si Si O O Si O Si O O O Si Si O O Si O O Si O O Si O O O O O O O O O O Si O Si Si O O Si O O O O O O O O Si O O O O Hf Hf O O O O O O O O Hf Hf O O Hf O O O Hf O O O O Hf Hf O O O O Hf O Hf O O O Hf O Hf Hf O O O O O Hf Hf Hf O O O Hf Hf O O Hf O Hf O O O Hf O Hf O O O O Hf O Hf O O O Al O O O O O W O O O W O Al O O W O W O Al O O Al O", "tags": "01101111001111000100001000001101110101111011110100001100111001111000101021211221222121121211111111222211122221221211122112212211122222112112221111111111111111111111111111", "positions_angstrom": [[9.99, 1.163, 5.538], [6.662, 0.903, 11.166], [4.98, 8.582, 13.835], [6.334, 0.602, 7.327], [10.283, 8.299, 9.488], [7.573, 5.028, 12.611], [6.757, 3.89, 11.838], [0.521, 9.304, 11.803], [8.33, 4.993, 8.03], [7.31, 4.896, 9.294], [10.302, 1.778, 9.452], [4.316, 8.162, 10.07], [8.633, 9.845, 10.743], [0.372, 2.625, 10.757], [10.016, 8.405, 7.918], [2.273, 7.023, 7.148], [2.165, 5.665, 6.25], [7.847, 6.435, 11.803], [5.89, 4.426, 8.614], [10.462, 2.546, 6.327], [2.137, 4.033, 8.319], [7.879, 7.685, 6.104], [4.243, 5.48, 11.44], [8.198, 4.75, 6.413], [9.816, 9.944, 7.417], [5.176, 10.099, 6.775], [4.969, 8.501, 6.997], [7.59, 0.715, 6.309], [6.374, 1.154, 12.717], [7.406, 6.236, 10.214], [8.616, 7.689, 7.542], [5.241, 4.224, 11.429], [0.351, 2.912, 12.349], [10.203, 9.571, 10.465], [2.608, 6.528, 8.673], [7.547, 3.712, 10.422], [9.007, 10.452, 6.092], [4.374, 6.133, 12.928], [2.883, 4.88, 10.807], [7.722, 0.483, 10.043], [2.832, 9.445, 12.778], [3.49, 7.952, 6.553], [5.556, 7.078, 13.595], [9.368, 6.827, 11.93], [8.706, 1.674, 9.618], [4.92, 0.571, 13.061], [8.546, 9.016, 5.341], [0.372, 4.457, 12.692], [6.987, 0.029, 8.692], [0.841, 7.789, 7.197], [8.214, 6.169, 5.57], [1.482, 3.083, 5.966], [1.623, 6.996, 12.301], [4.434, 9.56, 12.681], [6.249, 7.796, 6.259], [5.566, 3.624, 7.215], [2.008, 5.211, 9.456], [6.8, 7.392, 12.587], [0.431, 0.316, 9.715], [2.477, 4.132, 6.734], [10.492, 2.224, 7.909], [6.614, 2.718, 12.943], [4.984, 9.184, 11.183], [2.723, 8.492, 10.363], [4.706, 6.662, 10.469], [5.664, 2.043, 7.527], [4.088, 3.887, 6.587], [4.992, 8.235, 8.586], [1.929, 8.49, 11.816], [6.736, 4.058, 6.166], [0.539, 5.47, 10.012], [9.41, 3.754, 5.983], [3.542, 0.436, 22.646], [8.661, 0.311, 20.462], [2.129, 5.692, 23.131], [2.792, 4.165, 19.179], [2.227, 9.278, 21.021], [8.75, 2.194, 24.61], [8.752, 9.19, 24.611], [4.848, 6.003, 20.257], [1.014, 0.443, 22.845], [6.265, 3.944, 22.846], [0.692, 9.193, 24.657], [8.654, 7.545, 20.536], [10.046, 0.442, 24.238], [0.029, 4.213, 20.127], [9.451, 2.85, 18.378], [2.13, 9.192, 23.131], [3.093, 5.985, 16.018], [8.751, 5.694, 24.613], [4.974, 1.96, 21.219], [8.377, 3.848, 19.985], [0.022, 0.735, 19.687], [7.951, 2.119, 20.895], [7.845, 5.705, 20.821], [4.98, 4.897, 17.378], [3.074, 4.156, 17.127], [6.247, 5.781, 18.799], [8.793, 7.437, 22.653], [3.5, 9.19, 24.604], [8.794, 0.438, 22.654], [0.692, 2.193, 24.658], [3.434, 0.822, 17.373], [7.469, 10.322, 18.819], [1.216, 5.715, 19.488], [6.266, 0.445, 22.845], [3.541, 3.94, 22.647], [1.013, 3.942, 22.843], [4.794, 7.442, 24.232], [10.332, 7.182, 19.443], [7.382, 9.193, 23.138], [2.128, 2.193, 23.13], [7.606, 9.185, 21.1], [5.94, 2.193, 24.659], [6.216, 3.922, 19.766], [5.286, 7.419, 17.686], [4.14, 1.879, 18.851], [4.793, 0.441, 24.231], [10.046, 3.942, 24.237], [0.905, 2.479, 19.29], [2.226, 2.081, 20.882], [1.015, 7.442, 22.844], [6.267, 7.444, 22.847], [4.372, 3.639, 20.516], [4.794, 3.942, 24.231], [5.94, 5.692, 24.659], [0.051, 2.202, 15.43], [0.931, 5.91, 15.648], [4.743, 9.273, 20.153], [7.38, 2.194, 23.137], [3.499, 2.19, 24.601], [3.5, 5.694, 24.602], [0.693, 5.691, 24.657], [10.046, 7.442, 24.236], [0.678, 7.841, 15.531], [3.717, 7.61, 20.574], [3.543, 7.438, 22.646], [8.133, 2.509, 15.823], [10.08, 9.16, 20.682], [8.791, 3.941, 22.654], [7.381, 5.693, 23.139], [5.94, 9.195, 24.658], [3.755, 0.54, 20.544], [2.365, 10.421, 18.855], [1.783, 2.388, 17.466], [1.893, 3.966, 15.257], [0.546, 9.486, 16.004], [7.949, 4.833, 18.125], [1.868, 0.27, 15.786], [9.562, 2.091, 13.071], [1.596, 2.14, 13.264], [1.294, 5.267, 17.528], [1.802, 2.152, 15.093], [7.35, 8.941, 16.482], [2.234, 7.704, 19.077], [7.304, 7.616, 19.003], [6.45, 9.085, 17.902], [3.605, 2.26, 15.862], [8.917, 3.852, 16.974], [7.471, 0.545, 13.807], [5.864, 6.469, 15.034], [8.88, 1.384, 14.661], [9.765, 4.932, 15.903], [0.982, 9.126, 19.434], [5.003, 10.09, 17.301], [0.344, 5.942, 11.688], [0.31, 9.34, 17.777], [9.624, 10.394, 15.312], [4.754, 6.388, 16.331], [2.31, 5.982, 21.079]]}, "structure_after_r2SCAN": {"cell_angstrom": [10.5, 10.5, 30.0], "elements": "O O O Si O O Si O O Si Si Si O O Si Si O Si O Si O Si Si Si O O Si O Si O O O Si Si O O Si O O Si O O Si O O O O O O O O O O Si O Si Si O O Si O O O O O O O O Si O O O O Hf Hf O O O O O O O O Hf Hf O O Hf O O O Hf O O O O Hf Hf O O O O Hf O Hf O O O Hf O Hf Hf O O O O O Hf Hf Hf O O O Hf Hf O O Hf O Hf O O O Hf O Hf O O O O Hf O Hf O O O Al O O O O O W O O O W O Al O O W O W O Al O O Al O", "tags": "01101111001111000100001000001101110101111011110100001100111001111000101021211221222121121211111111222211122221221211122112212211122222112112221111111111111111111111111111", "positions_angstrom": [[9.99, 1.163, 5.538], [6.692, 0.903, 11.15], [5.082, 8.607, 13.813], [6.334, 0.602, 7.327], [10.309, 8.293, 9.481], [7.528, 5.113, 12.571], [6.774, 3.906, 11.842], [0.561, 9.231, 11.815], [8.33, 4.993, 8.03], [7.31, 4.896, 9.294], [10.335, 1.756, 9.43], [4.348, 8.101, 10.078], [8.665, 9.823, 10.733], [0.498, 2.702, 10.589], [10.016, 8.405, 7.918], [2.273, 7.023, 7.148], [2.165, 5.665, 6.25], [7.897, 6.479, 11.729], [5.89, 4.426, 8.614], [10.462, 2.546, 6.327], [2.137, 4.033, 8.319], [7.879, 7.685, 6.104], [4.302, 5.475, 11.4], [8.198, 4.75, 6.413], [9.816, 9.944, 7.417], [5.176, 10.099, 6.775], [4.969, 8.501, 6.997], [7.59, 0.715, 6.309], [6.451, 1.158, 12.707], [7.467, 6.255, 10.156], [8.616, 7.689, 7.542], [5.234, 4.173, 11.459], [0.492, 2.92, 12.18], [10.241, 9.542, 10.483], [2.608, 6.528, 8.673], [7.557, 3.727, 10.426], [9.007, 10.452, 6.092], [4.474, 6.232, 12.83], [2.905, 4.918, 10.806], [7.752, 0.465, 10.036], [2.877, 9.41, 12.826], [3.49, 7.952, 6.553], [5.708, 7.144, 13.458], [9.418, 6.829, 11.908], [8.745, 1.662, 9.646], [4.99, 0.576, 13.051], [8.546, 9.016, 5.341], [0.423, 4.439, 12.611], [6.987, 0.029, 8.692], [0.841, 7.789, 7.197], [8.214, 6.169, 5.57], [1.482, 3.083, 5.966], [1.61, 6.938, 12.503], [4.477, 9.572, 12.675], [6.249, 7.796, 6.259], [5.566, 3.624, 7.215], [2.022, 5.214, 9.449], [6.878, 7.529, 12.404], [0.464, 0.305, 9.76], [2.477, 4.132, 6.734], [10.492, 2.224, 7.909], [6.699, 2.725, 12.939], [4.977, 9.167, 11.17], [2.75, 8.305, 10.478], [4.81, 6.593, 10.374], [5.664, 2.043, 7.527], [4.088, 3.887, 6.587], [4.992, 8.235, 8.586], [1.961, 8.414, 11.922], [6.736, 4.058, 6.166], [0.567, 5.517, 10.005], [9.41, 3.754, 5.983], [3.858, 0.6, 22.202], [9.008, 0.478, 20.009], [2.446, 5.857, 22.687], [3.036, 4.293, 18.764], [2.554, 9.44, 20.59], [9.066, 2.358, 24.167], [9.068, 9.354, 24.168], [5.172, 6.142, 19.893], [1.331, 0.608, 22.402], [6.582, 4.109, 22.402], [1.009, 9.358, 24.214], [8.984, 7.719, 20.109], [10.362, 0.607, 23.794], [0.344, 4.401, 19.726], [9.783, 3.012, 17.994], [2.447, 9.357, 22.688], [3.377, 6.13, 15.637], [9.067, 5.859, 24.17], [5.303, 2.12, 20.792], [8.704, 4.008, 19.595], [0.388, 0.892, 19.272], [8.284, 2.265, 20.461], [8.143, 5.887, 20.392], [5.22, 5.07, 17.098], [3.351, 4.303, 16.724], [6.58, 5.932, 18.444], [9.11, 7.602, 22.21], [3.817, 9.355, 24.16], [9.11, 0.603, 22.211], [1.008, 2.358, 24.215], [3.81, 0.954, 16.972], [7.897, 10.447, 18.319], [1.514, 5.882, 19.032], [6.583, 0.61, 22.402], [3.857, 4.104, 22.204], [1.329, 4.107, 22.399], [5.11, 7.607, 23.789], [10.654, 7.37, 19.022], [7.698, 9.358, 22.695], [2.445, 2.358, 22.687], [7.94, 9.359, 20.648], [6.256, 2.358, 24.216], [6.548, 4.07, 19.379], [5.558, 7.61, 17.38], [4.46, 2.06, 18.425], [5.11, 0.606, 23.788], [10.362, 4.107, 23.793], [1.231, 2.669, 18.875], [2.561, 2.245, 20.455], [1.332, 7.606, 22.401], [6.583, 7.609, 22.404], [4.678, 3.778, 20.081], [5.11, 4.107, 23.788], [6.257, 5.857, 24.216], [0.287, 2.289, 15.14], [1.222, 6.044, 15.152], [5.07, 9.431, 19.783], [7.697, 2.358, 22.694], [3.815, 2.355, 24.158], [3.817, 5.858, 24.159], [1.01, 5.856, 24.214], [10.362, 7.606, 23.793], [0.99, 7.975, 15.192], [4.037, 7.757, 20.132], [3.859, 7.603, 22.203], [8.383, 2.639, 15.57], [10.415, 9.333, 20.29], [9.107, 4.106, 22.211], [7.697, 5.858, 22.696], [6.256, 9.36, 24.215], [4.085, 0.691, 20.129], [2.727, 10.555, 18.426], [2.072, 2.51, 17.038], [2.176, 4.076, 14.855], [0.872, 9.61, 15.646], [8.266, 4.989, 17.735], [2.186, 0.374, 15.429], [9.702, 2.05, 12.823], [1.784, 2.169, 12.971], [1.571, 5.39, 17.085], [2.048, 2.258, 14.807], [7.663, 8.996, 16.012], [2.564, 7.866, 18.635], [7.662, 7.761, 18.558], [6.826, 9.211, 17.46], [3.894, 2.393, 15.472], [9.234, 4.014, 16.592], [7.607, 0.555, 13.725], [6.164, 6.502, 14.832], [9.076, 1.431, 14.454], [10.059, 5.08, 15.489], [1.312, 9.294, 19.032], [5.403, 10.265, 16.9], [0.371, 5.934, 11.681], [0.616, 9.5, 17.397], [9.896, 10.468, 15.053], [4.994, 6.554, 16.076], [2.611, 6.151, 20.63]]}, "run_times": ["melt and quench of 2 cells with the learned potential PET-MAD, 64 runs (170 atoms): 2,884 to 5,459 s each on 4 vCPUs (AMD EPYC).", "r²SCAN relaxation, 127 runs (170 atoms): 126 to 1,342 s each on 16 vCPUs (AMD EPYC, Intel Xeon).", "HSE06 single point, 4 runs (170 atoms): 478 to 1,537 s each on 16 vCPUs (AMD EPYC, Intel Xeon)."]}